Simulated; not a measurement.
{"formula": "MnRhZn", "space_group": "Cm", "property": "plasma frequency and Fermi velocity", "method": {"name": "r²SCAN", "program": "The DFT code and BoltzTraP2 26.3.1", "known_error": "In our tests on 28 metals, its plasma frequencies missed the measured ones by 13% in the median and were mostly too high, most of all in the magnets Fe and FeSn, at 1.7 and 2.6 times the measured."}, "notes": ["BoltzTraP2 interpolated the bands from 746 irreducible k-points. The sums over the Fermi surface are at 300 K, without spin–orbit coupling. The plasma frequency is Drude's, unscreened. All electrons are taken to have one mean free path λ, which isn't calculated. Correlations that make electrons heavier are left out.", "These are the figures of the magnetic order that is given, and can change much with that order.", "The remaining notes are on the crystal's structure and ground state.", "The crystal's structure is within 0.1 Å of space group Imm2.", "r²SCAN can give a metal moments that are too large, or that the real one lacks, and can choose the wrong order.", "r²SCAN's large moments on Mn made several metals' volumes over 5% too large in our tests."], "caution": "The crystal's structure or ground state is in some doubt; see the notes after the results.", "values": {"plasma_frequency_eV": 4.15, "rms_fermi_velocity_1e5_m_per_s": 5.13, "resistivity_times_mean_free_path_1e-16_ohm_m2": 15.2, "lowest_plasma_frequency_eV": 2.53, "highest_plasma_frequency_eV": 4.81, "resistivity_times_mean_free_path_along_best_axis_1e-16_ohm_m2": 11.1, "resistivity_times_mean_free_path_along_worst_axis_1e-16_ohm_m2": 39.4}, "structure": {"cell": {"a": 8.547, "b": 3.568, "c": 2.858, "beta": 108.78}, "sites": [["Mn", "2a", 0, 0, 0], ["Rh", "2a", 0.3398, 0, 0.329], ["Zn", "2a", 0.6751, 0, 0.6686]], "relaxed_in": "r²SCAN", "starting_structure": "a calculated one from the Alexandria database"}, "ground_state": {"method": "r²SCAN", "program": "dft", "energy_above_hull_meV_per_atom": 0, "magnetic_order": "antiferromagnetic"}, "notes_on_the_results": {"notes": ["The plasma frequency is 4.81 eV at 15° from the normal to the bc plane, 4.71 along b and 2.53 at 15° from c, with a root mean square of 4.15. On their own k-mesh, these sums have 0.34 states per eV and atom at the Fermi level.", "The resistivity times λ is 11.1 × 10⁻¹⁶ Ω m² along b, 12.1 at 16° from the normal to the bc plane and 39.4 at 16° from c, with a harmonic mean of 15.2.", "The remaining notes are on the crystal's structure and ground state.", "The crystal's relaxation began in space group I4mm with 3 atoms in the primitive cell, and didn't keep that symmetry.", "Against the structure on which the magnetic orders were first compared, the lowest one's relaxation strains the crystal by up to 12.4%."]}, "run_times": {"this_property": ["r²SCAN single point with band energies, 3 runs (6 atoms, 3,200 k-points, spin-polarised): from 37 s (bands at 239 k-points) to 99 s (bands at 746 k-points) on 16 vCPUs (AMD EPYC), summing to 2.9 min.", "BoltzTraP2, band interpolation and Boltzmann transport, 2 runs (6 atoms, 8 bands): 6 s (239 irreducible k-points) and 7 s (746 irreducible k-points) on 4 vCPUs (AMD EPYC).", "Together these used 48 vCPU-minutes."]}}